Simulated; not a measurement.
{"formula": "BiSb3Te6", "space_group": "R-3m", "property": "point defect", "of": {"defect": "F on Te's site", "site": ["Te", "18h", 0.1621, 0.8379, 0.1192]}, "method": {"name": "r²SCAN+rVV10 supercell at one k-point, searched from several starting structures in PBEsol, corrected for its size, and set against HSE06's band edges", "program": "VASP 6.6.1, with our DFT code for the band edges and the permittivity, and pydefect 0.10.1 for the correction", "known_error": "Twenty donors' levels were 0.15 eV from measured ones on average, but the seven deeper than 0.1 eV were 0.4 off and the worst 1.4; formation energies were 0.5 eV off for Schottky and Frenkel pairs, nearly all in halides, and a like calculation of neutral oxygen vacancies was 0.8 eV off."}, "notes": ["F₂ is taken as no richer than at 1000 K and 1 bar, and all else is at 0 K.", "Only the nearest neighbours are listed, so longer bonds may be left out.", "The remaining notes are on the crystal's structure and ground state.", "The ground state's band edges weren't searched for again with spin–orbit coupling, so its gap with that may be too wide. The ground state's two gaps alone don't show whether spin–orbit coupling has inverted the bands.", "Without spin–orbit coupling, the gap in r²SCAN+rVV10 of a compound of Pb, Bi or Po can be far wider than the real one, as it is in PbTe and Bi₂Te₃.", "With spin–orbit coupling a gap in r²SCAN+rVV10 is usually too narrow, unless the bands are inverted, so it needn't be nearer the real one than the gap without."], "caution": "Some of these results are doubtful; see the notes after them.", "values": {"host_band_gap_eV": 0.52, "stable_charges": [1, -1], "further_charges_may_be_stable": true, "transition_levels": [{"charges": "+1/-1", "above_valence_band_eV": 0.29, "below_conduction_band_eV": 0.23}], "formation_energy_with_fermi_level_at_valence_band_top_eV": {"+1": 1.22, "0": 1.57, "-1": 1.8}, "formation_energy_with_fermi_level_in_mid_gap_eV": 1.48, "growth_for_these_energies": {"favours_the_defect": "most", "chemical_potentials_from_elements_at_0_K_eV": {"F": -3.44, "Te": -0.22}, "in_equilibrium_with": ["elemental Sb", "solid BiF₃ from the Materials Project", "solid Sb₈Te₉"]}, "capture_of_a_carrier": {"charge_before": 0, "captures": "electron", "zero_phonon_line_eV": 0.29, "relaxation_energy_eV": 0.34, "mean_phonon_energy_meV": 10, "huang_rhys_factor": 35.2, "classical_barrier_to_nonradiative_capture_eV": 0.0, "emission_peak_if_radiative_eV": null, "emission_width_at_300_K_eV": null}}, "structure": {"cell": {"a": 8.628, "c": 31.106}, "sites": [["Bi", "6c", 0, 0, 0.3984], ["Sb", "18h", 0.1659, 0.8341, 0.9363], ["Te", "3a", 0, 0, 0], ["Te", "6c", 0, 0, 0.2162], ["Te", "9e", 0.5, 0, 0], ["Te", "18h", 0.1621, 0.8379, 0.1192]], "relaxed_in": "r²SCAN+rVV10", "starting_structure": "an ordered model of a disordered alloy, made by putting other elements into a structure from the Materials Project or the Crystallography Open Database and relaxing it with the learned potential PET-OMat"}, "ground_state": {"method": "r²SCAN+rVV10", "program": "our DFT code", "energy_above_hull_meV_per_atom": 0, "magnetic_order": "none"}, "notes_on_the_results": {"notes": ["Charges from +1 to −1 were calculated, in a supercell of 60 atoms whose images lie 11.5 Å apart. There, at one mean-value k-point, away from Γ, VASP relaxed twelve defect structures with PBEsol, and then, with r²SCAN+rVV10, the best at each charge that the defect held. A relaxation stops, often at its first step in the second functional, once it is predicted to gain under 4 meV more in the first or 8 meV in the second, and that gain is counted. One that runs out of steps may have up to 50 meV left. The size correction (after Kumagai and Oba) uses a static permittivity of 26 to 154 by axis, from our DFT code's perturbation theory with r²SCAN. That functional gives this crystal a direct gap of only 0.39 eV, so the permittivity is a rough one, from a coarse k-mesh that avoids the points of high symmetry. Of three sites it is on the one that is lowest at a charge of +1, by 0.05 and 0.61 eV in PBEsol. Its other charges were started only there, and on another site its levels may differ. Of the four sites that Te has, only three were calculated.", "Aligned by the mean electrostatic potential, HSE06's valence-band top lies 0.12 eV below r²SCAN+rVV10's, and its conduction-band bottom 0.04 eV above r²SCAN+rVV10's, whose gap is 0.36 eV with the supercell's settings. These values leave out spin–orbit coupling, which narrows the ground state's gap by 0.20 eV. Unless it is said below, a deep level stays put while those edges move, so its depth changes by that edge's shift.", "The level (+1/−1) takes more than one electron at once, but there the charge 0 lies 0.05 eV higher, so near that a negative U isn't shown.", "At a charge of +1, it has 1 Bi at 2.33 Å and 2 Sb at 2.72 Å, where Te had 2 Sb at 3.00 Å and 1 Bi at 3.06 Å, and lies 1.2 Å off the site. At a charge of −1, it has 1 Sb at 2.06 Å and 1 Bi at 2.70 Å, where Te had 2 Sb at 3.00 Å and 1 Bi at 3.06 Å, and lies 1.2 Å off the site.", "At a charge of 0 the defect can capture an electron from the conduction-band bottom, which frees 0.29 eV. The atoms then move, by 11.1 amu^½ Å in mass-weighted distance, and give 0.34 eV to phonons, which is more than that, so it gives off no light. Of that relaxation, 0.03 eV is the correction for the cell's size, mostly for the ions' polarisation beyond it. The motion and its forces are only those within the cell. By the forces that set off that motion, the phonons' mean energy is 10 meV, and so the Huang–Rhys factor is 35. The two states' parabolas cross 0.00 eV up, which is the classical barrier to capture without light. Any error in HSE06's gap passes into these energies. This capture is at the level (0/−1), 0.23 eV above the valence-band top and 0.29 eV below the conduction-band bottom. That isn't among the levels above, since the state at a charge of 0 misses being stable by 0.05 eV where it comes nearest. In that state, with one unpaired electron and 32% of the atoms' spin on one Sb, it has 1 Sb at 2.08 Å and 1 Bi at 2.73 Å, where Te had 2 Sb at 3.00 Å and 1 Bi at 3.06 Å, and lies 1.2 Å off the site. Stiff modes rule the phonons' mean energy, so the Huang–Rhys factor is a lower bound. In our tests in GaN, this method's emission peaks were 0.15 to 0.9 eV too low."]}, "run_times": {"this_property": ["Our DFT code, r²SCAN single point (20 atoms, 16 k-points): 11 s on 4 vCPUs (AMD EPYC).", "Our DFT code, r²SCAN single point (20 atoms, 108 k-points): 8 s on 16 vCPUs (AMD EPYC).", "Our DFT code, r²SCAN single point with band energies, 3 runs (20 atoms, 49 k-points): from 10 s (bands at 14 k-points) to 16 s (bands at 39 k-points) on 16 vCPUs (AMD EPYC), summing to 37 s.", "Our DFT code, r²SCAN single point with band energies (20 atoms, 36 k-points, bands at 4 k-points): 14 s on 4 vCPUs (AMD EPYC).", "Our DFT code, HSE06 single point with band energies (20 atoms, 25 k-points, bands at 5 k-points): 3.6 min on 32 vCPUs (AMD EPYC).", "Our DFT code, r²SCAN DFPT permittivity and Born charges with their ground state (20 atoms, 16 k-points): 5.5 min on 16 vCPUs (AMD EPYC).", "Our DFT code, r²SCAN DFPT Γ-point phonons with their ground state (20 atoms, 16 k-points): 32 min on 16 vCPUs (AMD EPYC).", "pydefect, finite-size charge corrections, 13 runs: 2 to 3 s each on 4 vCPUs (Intel Xeon), summing to 28 s.", "Its runs, timed or not, include those on the perfect crystal, and any on an element, but not those behind its hull of competing phases."]}}